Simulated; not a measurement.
{"material": "Pt₃Sn(111) on HfSiO₄(100) (zircon structure)", "family": "metal films on oxides and halides", "design": {"metal": "Pt3Sn(111)", "substrate": "HfSiO4(100)"}, "interface": "Pt₃Sn(111) on HfSiO₄(100) (zircon structure)", "metal_structure": "L1₂", "model": "A clean film on a clean face, at 0 K. It is strained to a common cell with at least six of its atoms to a layer, and never to a smaller one or a multiple of that, even where the two lattices match, so it usually meets the face at many different sites. The work of adhesion is the work to part them, or twice the metal's surface energy if that is less. The contact angle follows from it by the Young–Dupré equation.", "method": "r²SCAN+rVV10 with PAW at 450 eV, in the DFT code. The learned potential PET-MAD searched for the face's reconstruction and the film's placing, and DFT relaxed the lowest that it found, with the ceramic's lower half held and the film's outer layers rigid. There is no dipole correction. Each material's crystal and surface energy, and an insulator's band edges, were calculated once beforehand, and aren't among this design's timed runs.", "check_against_measurements": {"summary": "The work of adhesion was compared with published wetting, mostly read at second hand (Harding 1970, Ogino 1973, Li 1992, Gladkikh 2015, and others). Nearly all is of liquid drops, whose works were divided by 0.78, the median ratio of the liquids' measured tensions to the calculated surface energies. On 46 pairs, changes were 0.73 J/m² off, against 0.84 for predicting none, but changes of substrate alone were no better than predicting none, and Fe, Co and Ni on silica came out about 1 J/m² too low. So the least change is supported only for a change of metal. A single contact angle, fitted to all pairs, does better, at 0.60. Pairs that reacted in the laboratory were left out, though some are allowed here, such as Ti on MgO. The angle was not scored, and the height and the barrier are unchecked. Three pairs that were found later, on Y₂O₃ and BaTiO₃, were missed by 0.4 to 0.6 J/m², and leave those figures nearly as they are. Only 16 of the listed crystals were compared, so the rest are unchecked, as are films of Sb, Bi and compounds.", "properties": {"work of adhesion": {"bar": "missed, with an error in a change of 0.73 J/m² where at most 0.45 was allowed, and 73% of signs right where 80% were needed", "least_change_taken_as_resolved": "0.8 J/m²"}}, "failed": {"a work of adhesion's change between two substrates": "an error in a change of 0.68 J/m², against a bar of 0.45 and 0.60 for predicting no change"}}, "known_limit": "The work to part is the strained film's, while the metal's surface energy is the unstrained one. The contact angle, the cap on the work of adhesion and any interface energy therefore mix the two, and may be biased where the strain changes the film's area by over 5%, as it does in this cell. The size of that bias wasn't calculated.", "warnings": ["The film is perfectly ordered, and none of its elements is let gather at a face. Its contact angle is only formal."], "work_of_adhesion_J_per_m2": 0.78, "work_to_part_J_per_m2": 0.78, "work_to_part_before_sides_relax_J_per_m2": 1.21, "work_to_part_by_PET_MAD_J_per_m2": 0.27, "given_back_as_sides_relax_J_per_m2": {"film": 0.18, "ceramic": 0.25}, "contact_angle_degrees": 123, "metal_surface_energy_J_per_m2": 1.71, "ceramic_surface_energy_mean_of_both_faces_J_per_m2": 1.37, "first_layer_above_highest_ceramic_atom_angstrom": 2.03, "first_layer_to_nearest_ceramic_atom": {"Pt–O": {"least_angstrom": 2.22, "mean_angstrom": 2.81, "film_atoms": 12, "film_atoms_near_the_least": 5, "near_means_within_angstrom": 0.35}, "Pt–Hf": {"least_angstrom": 3.13, "mean_angstrom": 3.59, "film_atoms": 12, "film_atoms_near_the_least": 5, "near_means_within_angstrom": 0.35}, "Pt–Si": {"least_angstrom": 3.41, "mean_angstrom": 3.67, "film_atoms": 12, "film_atoms_near_the_least": 5, "near_means_within_angstrom": 0.35}, "Sn–O": {"least_angstrom": 2.2, "mean_angstrom": 2.81, "film_atoms": 4, "film_atoms_near_the_least": 1, "near_means_within_angstrom": 0.35}, "Sn–Hf": {"least_angstrom": 3.46, "mean_angstrom": 3.72, "film_atoms": 4, "film_atoms_near_the_least": 3, "near_means_within_angstrom": 0.35}, "Sn–Si": {"least_angstrom": 3.37, "mean_angstrom": 3.65, "film_atoms": 4, "film_atoms_near_the_least": 2, "near_means_within_angstrom": 0.35}}, "in_the_top_angstrom_of_a_cell_of_the_bare_face": "2 O", "area_angstrom2": 117.5, "film_principal_strains": [0.0518, 0.0029], "angle_as_laid_between_film_shortest_in_plane_bond_and_face_shortest_repeat_degrees": 0.0, "k_mesh": [4, 2, 1], "electron_barrier_with_HSE06_edges_eV": 3.22, "ceramic_HSE06_gap_on_its_mesh_eV": 7.3, "barrier_range_over_the_middle_atoms_eV": 0.51, "barrier_definition": "The bulk's HSE06 conduction edge, lined up on the electrostatic potential at the slab's middle atoms, less the slab's r²SCAN+rVV10 Fermi level. The range is the span of those atoms' line-ups. That span is between single sites of a thin, relaxed slab, and isn't the mean's error. In 173 test designs the innermost atoms alone moved the mean by at most about 0.25 eV.", "bulk_HSE06_and_r2SCAN_edges_seconds_on_16_CPUs": 36, "crystals": ["Pt₃Sn is indexed in Pm-3m, with a = 4.010 Å, as DFT relaxed it. It started from the Crystallography Open Database's entry 1523555, which PET-MAD relaxed first."], "structure_relaxed_by_PET_MAD": {"cell_angstrom": [[5.964, 0.0, 0.0], [0.0, 19.7, 0.0], [0.0, 0.0, 28.834]], "elements": ["O", "O", "O", "O", "O", "O", "Hf", "Hf", "Hf", "Si", "Si", "Si", "O", "O", "O", "O", "O", "O", "Hf", "Hf", "Hf", "Si", "Si", "Si", "O", "O", "O", "O", "O", "O", "O", "O", "O", "O", "O", "O", "O", "O", "O", "O", "O", "O", "Hf", "Hf", "Hf", "Si", "Si", "Si", "O", "O", "O", "O", "O", "O", "Hf", "Hf", "Hf", "Si", "Si", "Si", "O", "O", "O", "O", "O", "O", "O", "O", "O", "O", "O", "O", "O", "O", "O", "O", "O", "O", "Hf", "Hf", "Hf", "O", "O", "O", "Si", "Si", "Si", "O", "O", "O", "Hf", "Hf", "Hf", "Si", "Si", "Si", "O", "O", "O", "O", "O", "O", "O", "O", "O", "O", "O", "O", "Pt", "Pt", "Pt", "Pt", "Pt", "Pt", "Pt", "Pt", "Pt", "Pt", "Pt", "Pt", "Sn", "Sn", "Sn", "Sn", "Pt", "Pt", "Pt", "Pt", "Pt", "Pt", "Pt", "Pt", "Pt", "Pt", "Pt", "Pt", "Sn", "Sn", "Sn", "Sn", "Pt", "Pt", "Pt", "Pt", "Pt", "Pt", "Pt", "Pt", "Pt", "Pt", "Pt", "Pt", "Sn", "Sn", "Sn", "Sn", "Pt", "Pt", "Pt", "Pt", "Pt", "Pt", "Pt", "Pt", "Pt", "Pt", "Pt", "Pt", "Sn", "Sn", "Sn", "Sn"], "positions_angstrom": [[2.48, 1.641, 5.5], [2.48, 8.208, 5.5], [2.48, 14.775, 5.5], [3.483, 4.925, 5.5], [3.483, 11.491, 5.5], [3.483, 18.058, 5.5], [5.156, 4.925, 6.723], [5.156, 11.491, 6.723], [5.156, 18.058, 6.723], [3.689, 1.642, 6.557], [3.689, 8.208, 6.557], [3.689, 14.775, 6.557], [4.838, 2.825, 6.553], [4.838, 9.391, 6.553], [4.838, 15.958, 6.553], [4.838, 0.458, 6.553], [4.838, 7.025, 6.553], [4.838, 13.592, 6.553], [0.808, 1.642, 6.723], [0.808, 8.208, 6.723], [0.808, 14.775, 6.723], [2.274, 4.925, 6.557], [2.274, 11.491, 6.557], [2.274, 18.058, 6.557], [1.126, 6.108, 6.553], [1.126, 12.674, 6.553], [1.126, 19.241, 6.553], [1.126, 3.742, 6.553], [1.126, 10.308, 6.553], [1.126, 16.875, 6.553], [2.705, 1.642, 7.901], [2.705, 8.208, 7.901], [2.705, 14.775, 7.901], [3.259, 4.925, 7.901], [3.259, 11.492, 7.901], [3.259, 18.058, 7.901], [5.618, 4.925, 8.747], [5.618, 11.492, 8.747], [5.618, 18.058, 8.747], [0.346, 1.642, 8.747], [0.346, 8.208, 8.747], [0.346, 14.775, 8.747], [2.237, 1.642, 9.956], [2.237, 8.208, 9.956], [2.237, 14.775, 9.956], [0.746, 4.925, 9.956], [0.746, 11.492, 9.956], [0.746, 18.058, 9.956], [1.82, 6.139, 9.956], [1.82, 12.706, 9.956], [1.82, 19.272, 9.956], [1.82, 3.711, 9.956], [1.82, 10.277, 9.956], [1.82, 16.844, 9.956], [3.728, 4.925, 9.956], [3.728, 11.492, 9.956], [3.728, 18.058, 9.956], [5.219, 1.642, 9.956], [5.219, 8.208, 9.956], [5.219, 14.775, 9.956], [4.144, 2.856, 9.956], [4.144, 9.423, 9.956], [4.144, 15.989, 9.956], [4.144, 0.427, 9.956], [4.144, 6.994, 9.956], [4.144, 13.56, 9.956], [5.635, 4.939, 11.196], [5.642, 11.49, 11.174], [5.638, 18.048, 11.2], [0.317, 1.645, 11.183], [0.326, 8.205, 11.197], [0.326, 14.781, 11.197], [2.647, 1.642, 12.015], [2.675, 8.182, 12.053], [2.68, 14.806, 12.052], [3.289, 4.958, 12.042], [3.326, 11.489, 12.016], [3.293, 18.028, 12.051], [5.178, 4.914, 13.247], [5.277, 11.493, 13.172], [5.179, 18.072, 13.271], [4.78, 2.836, 13.308], [4.853, 9.415, 13.252], [4.812, 15.979, 13.379], [3.659, 1.644, 13.288], [3.731, 8.227, 13.304], [3.732, 14.754, 13.305], [4.782, 0.457, 13.312], [4.814, 7.006, 13.36], [4.859, 13.57, 13.25], [0.717, 1.643, 13.207], [0.77, 8.224, 13.244], [0.776, 14.759, 13.247], [2.226, 4.908, 13.284], [2.302, 11.492, 13.281], [2.222, 18.076, 13.283], [1.149, 6.137, 13.363], [1.188, 12.682, 13.252], [1.099, 19.255, 13.233], [1.1, 3.732, 13.231], [1.184, 10.301, 13.275], [1.151, 16.844, 13.361], [2.472, 1.652, 14.396], [2.596, 8.32, 14.45], [2.596, 14.644, 14.449], [3.355, 4.82, 14.432], [3.493, 11.495, 14.384], [3.339, 18.183, 14.444], [8.935, 18.916, 16.515], [5.907, 33.826, 16.41], [8.82, 28.806, 16.526], [5.909, 23.9, 16.46], [7.244, 21.276, 16.373], [4.36, 36.14, 16.652], [6.923, 31.212, 16.415], [4.387, 26.305, 16.656], [5.925, 18.778, 16.395], [8.965, 33.625, 16.541], [5.951, 28.611, 16.415], [9.036, 23.795, 16.54], [4.508, 21.337, 16.537], [7.293, 36.148, 16.552], [4.238, 31.184, 16.5], [7.287, 26.228, 16.554], [5.96, 20.592, 18.741], [8.806, 35.325, 18.807], [5.829, 30.349, 18.803], [8.816, 25.478, 18.805], [4.409, 23.008, 18.795], [7.396, 18.107, 18.78], [4.385, 32.867, 18.767], [7.346, 27.934, 18.796], [8.895, 20.552, 18.718], [5.881, 35.314, 18.824], [8.781, 30.45, 18.712], [5.891, 25.445, 18.833], [7.432, 23.004, 18.628], [4.444, 18.152, 18.733], [7.329, 32.862, 18.637], [4.354, 28.002, 18.718], [8.848, 22.239, 21.019], [5.866, 37.014, 21.019], [8.848, 32.089, 21.019], [5.866, 27.164, 21.019], [4.374, 19.777, 21.019], [7.357, 34.552, 21.019], [4.374, 29.627, 21.019], [7.357, 24.702, 21.019], [5.866, 22.239, 21.019], [8.848, 37.014, 21.019], [5.866, 32.089, 21.019], [8.848, 27.164, 21.019], [7.357, 19.777, 21.019], [4.375, 34.552, 21.019], [7.357, 29.627, 21.019], [4.375, 24.702, 21.019], [8.848, 18.956, 23.334], [5.866, 33.731, 23.334], [8.848, 28.806, 23.334], [5.866, 23.881, 23.334], [7.357, 21.418, 23.334], [4.374, 36.193, 23.334], [7.357, 31.268, 23.334], [4.374, 26.343, 23.334], [5.866, 18.956, 23.334], [8.848, 33.731, 23.334], [5.866, 28.806, 23.334], [8.848, 23.881, 23.334], [4.374, 21.418, 23.334], [7.357, 36.193, 23.334], [4.374, 31.268, 23.334], [7.357, 26.343, 23.334]]}, "structure_relaxed_by_DFT": {"cell_angstrom": [[5.964, 0.0, 0.0], [0.0, 19.7, 0.0], [0.0, 0.0, 28.834]], "elements": ["O", "O", "O", "O", "O", "O", "Hf", "Hf", "Hf", "Si", "Si", "Si", "O", "O", "O", "O", "O", "O", "Hf", "Hf", "Hf", "Si", "Si", "Si", "O", "O", "O", "O", "O", "O", "O", "O", "O", "O", "O", "O", "O", "O", "O", "O", "O", "O", "Hf", "Hf", "Hf", "Si", "Si", "Si", "O", "O", "O", "O", "O", "O", "Hf", "Hf", "Hf", "Si", "Si", "Si", "O", "O", "O", "O", "O", "O", "O", "O", "O", "O", "O", "O", "O", "O", "O", "O", "O", "O", "Hf", "Hf", "Hf", "O", "O", "O", "Si", "Si", "Si", "O", "O", "O", "Hf", "Hf", "Hf", "Si", "Si", "Si", "O", "O", "O", "O", "O", "O", "O", "O", "O", "O", "O", "O", "Pt", "Pt", "Pt", "Pt", "Pt", "Pt", "Pt", "Pt", "Pt", "Pt", "Pt", "Pt", "Sn", "Sn", "Sn", "Sn", "Pt", "Pt", "Pt", "Pt", "Pt", "Pt", "Pt", "Pt", "Pt", "Pt", "Pt", "Pt", "Sn", "Sn", "Sn", "Sn", "Pt", "Pt", "Pt", "Pt", "Pt", "Pt", "Pt", "Pt", "Pt", "Pt", "Pt", "Pt", "Sn", "Sn", "Sn", "Sn", "Pt", "Pt", "Pt", "Pt", "Pt", "Pt", "Pt", "Pt", "Pt", "Pt", "Pt", "Pt", "Sn", "Sn", "Sn", "Sn"], "positions_angstrom": [[2.48, 1.641, 5.5], [2.48, 8.208, 5.5], [2.48, 14.775, 5.5], [3.483, 4.925, 5.5], [3.483, 11.491, 5.5], [3.483, 18.058, 5.5], [5.156, 4.925, 6.723], [5.156, 11.491, 6.723], [5.156, 18.058, 6.723], [3.689, 1.642, 6.557], [3.689, 8.208, 6.557], [3.689, 14.775, 6.557], [4.838, 2.825, 6.553], [4.838, 9.391, 6.553], [4.838, 15.958, 6.553], [4.838, 0.458, 6.553], [4.838, 7.025, 6.553], [4.838, 13.592, 6.553], [0.808, 1.642, 6.723], [0.808, 8.208, 6.723], [0.808, 14.775, 6.723], [2.274, 4.925, 6.557], [2.274, 11.491, 6.557], [2.274, 18.058, 6.557], [1.126, 6.108, 6.553], [1.126, 12.674, 6.553], [1.126, 19.241, 6.553], [1.126, 3.742, 6.553], [1.126, 10.308, 6.553], [1.126, 16.875, 6.553], [2.705, 1.642, 7.901], [2.705, 8.208, 7.901], [2.705, 14.775, 7.901], [3.259, 4.925, 7.901], [3.259, 11.492, 7.901], [3.259, 18.058, 7.901], [5.618, 4.925, 8.747], [5.618, 11.492, 8.747], [5.618, 18.058, 8.747], [0.346, 1.642, 8.747], [0.346, 8.208, 8.747], [0.346, 14.775, 8.747], [2.237, 1.642, 9.956], [2.237, 8.208, 9.956], [2.237, 14.775, 9.956], [0.746, 4.925, 9.956], [0.746, 11.492, 9.956], [0.746, 18.058, 9.956], [1.82, 6.139, 9.956], [1.82, 12.706, 9.956], [1.82, 19.272, 9.956], [1.82, 3.711, 9.956], [1.82, 10.277, 9.956], [1.82, 16.844, 9.956], [3.728, 4.925, 9.956], [3.728, 11.492, 9.956], [3.728, 18.058, 9.956], [5.219, 1.642, 9.956], [5.219, 8.208, 9.956], [5.219, 14.775, 9.956], [4.144, 2.856, 9.956], [4.144, 9.423, 9.956], [4.144, 15.989, 9.956], [4.144, 0.427, 9.956], [4.144, 6.994, 9.956], [4.144, 13.56, 9.956], [5.63, 4.939, 11.182], [5.634, 11.486, 11.159], [5.633, 18.048, 11.186], [0.327, 1.641, 11.168], [0.333, 8.2, 11.182], [0.332, 14.785, 11.183], [2.655, 1.635, 11.987], [2.676, 8.174, 12.024], [2.679, 14.817, 12.022], [3.291, 4.963, 12.016], [3.329, 11.482, 11.985], [3.293, 18.023, 12.027], [5.185, 4.908, 13.263], [5.288, 11.494, 13.171], [5.183, 18.072, 13.29], [4.789, 2.832, 13.26], [4.854, 9.417, 13.2], [4.813, 15.979, 13.356], [3.67, 1.644, 13.253], [3.738, 8.226, 13.268], [3.74, 14.752, 13.264], [4.785, 0.454, 13.279], [4.811, 6.999, 13.335], [4.857, 13.563, 13.184], [0.726, 1.644, 13.204], [0.768, 8.229, 13.26], [0.774, 14.746, 13.27], [2.225, 4.904, 13.252], [2.304, 11.489, 13.246], [2.219, 18.077, 13.254], [1.154, 6.136, 13.355], [1.197, 12.682, 13.188], [1.105, 19.261, 13.186], [1.108, 3.725, 13.17], [1.191, 10.297, 13.226], [1.153, 16.843, 13.357], [2.488, 1.667, 14.364], [2.602, 8.333, 14.412], [2.612, 14.625, 14.412], [3.351, 4.791, 14.4], [3.498, 11.493, 14.345], [3.33, 18.194, 14.418], [8.932, 18.963, 16.471], [5.916, 33.894, 16.301], [8.772, 28.802, 16.493], [5.921, 23.947, 16.373], [7.183, 21.244, 16.289], [4.313, 36.168, 16.632], [6.804, 31.244, 16.33], [4.345, 26.322, 16.634], [5.923, 18.728, 16.324], [8.995, 33.626, 16.504], [5.942, 28.596, 16.335], [9.072, 23.767, 16.501], [4.491, 21.354, 16.52], [7.334, 36.147, 16.527], [4.161, 31.173, 16.442], [7.292, 26.248, 16.528], [5.958, 20.578, 18.686], [8.796, 35.304, 18.76], [5.81, 30.326, 18.75], [8.806, 25.459, 18.749], [4.436, 23.01, 18.757], [7.388, 18.118, 18.74], [4.416, 32.852, 18.713], [7.334, 27.941, 18.761], [8.866, 20.58, 18.667], [5.862, 35.298, 18.773], [8.743, 30.479, 18.669], [5.879, 25.437, 18.784], [7.415, 23.01, 18.575], [4.437, 18.158, 18.71], [7.303, 32.863, 18.575], [4.341, 28.012, 18.684], [8.849, 22.234, 20.964], [5.867, 37.009, 20.964], [8.849, 32.084, 20.964], [5.867, 27.159, 20.964], [4.376, 19.771, 20.964], [7.358, 34.546, 20.964], [4.376, 29.621, 20.964], [7.358, 24.696, 20.964], [5.867, 22.234, 20.964], [8.849, 37.009, 20.964], [5.867, 32.084, 20.964], [8.849, 27.159, 20.964], [7.358, 19.771, 20.964], [4.376, 34.546, 20.964], [7.358, 29.621, 20.964], [4.376, 24.696, 20.964], [8.849, 18.95, 23.278], [5.867, 33.725, 23.278], [8.849, 28.8, 23.278], [5.867, 23.876, 23.278], [7.358, 21.413, 23.278], [4.376, 36.188, 23.278], [7.358, 31.263, 23.278], [4.376, 26.338, 23.278], [5.867, 18.95, 23.278], [8.849, 33.725, 23.278], [5.867, 28.8, 23.278], [8.849, 23.876, 23.278], [4.376, 21.413, 23.278], [7.358, 36.188, 23.278], [4.376, 31.263, 23.278], [7.358, 26.338, 23.278]]}, "run_times": ["search of a film's placings with PET-MAD (172 atoms): 147 s on 16 vCPUs (AMD EPYC).", "r²SCAN+rVV10 relaxation of a slab, 5 runs (64 to 172 atoms): 117 to 901 s each on 16 vCPUs (AMD EPYC, Intel Xeon).", "r²SCAN+rVV10 levels of a slab (172 atoms): 235 s on 16 vCPUs (AMD EPYC)."]}